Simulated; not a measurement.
{"formula": "BiCuO2", "space_group": "P2_1/m", "property": "point defect", "of": {"defect": "interstitial Cu"}, "method": {"name": "DD-RSH-CAM supercell at one k-point, with the atoms held where r²SCAN+rVV10 left them after a search in PBEsol, and corrected for its size", "program": "VASP 6.6.1, with our DFT code for the band gap and the permittivities, and pydefect 0.10.1 for the correction"}, "notes": ["Charges from +3 to −1 were calculated, in a supercell of 64 atoms whose images lie 9.7 Å apart. There, at one mean-value k-point, away from Γ, VASP relaxed ten defect structures with PBEsol, and then, with r²SCAN+rVV10, the best at each charge that the defect held. A relaxation stops, often at its first step in the second functional, once it is predicted to gain under 4 meV more in the first or 8 meV in the second, and that gain is counted. One that runs out of steps may have up to 50 meV left. The size correction (after Kumagai and Oba) uses a static permittivity of 7 to 37 by axis.", "Where Cu has a partly filled d or f shell, its levels are less sure, since its structures and spins come from semilocal functionals, and a hybrid too can misplace such a shell.", "Only its likeliest places were calculated, so a lower one may have been missed. Only the nearest neighbours are listed, so longer bonds may be left out.", "The remaining notes are on the crystal's structure and ground state.", "r²SCAN binds monovalent Cu in oxides too weakly against divalent Cu and the metal, by about 0.1 eV for each Cu atom in our test against measurement. So it makes Cu₂O unstable against CuO and Cu, though the real one is stable.", "r²SCAN+rVV10 puts Cu's and Ag's filled d levels too high, so such a compound's gap is typically 0.8 to 1.5 eV too narrow, and can close."], "caution": "Some of these results are doubtful; see the notes after them.", "structure": {"cell": {"a": 6.019, "b": 3.559, "c": 6.624, "beta": 117.71}, "sites": [["Bi", "2e", 0.0864, 0.25, 0.2723], ["Cu", "2e", 0.4667, 0.25, 0.8393], ["O", "2e", 0.1248, 0.25, 0.6964], ["O", "2e", 0.7994, 0.25, 0.9205]], "relaxed_in": "r²SCAN+rVV10", "starting_structure": "a calculated one from the Materials Project"}, "values": {"host_band_gap_eV": 2.48, "stable_charges": null, "transition_levels": [{"charges": "+1/-1", "above_valence_band_eV": null, "below_conduction_band_eV": null}]}, "ground_state": {"method": "r²SCAN+rVV10", "program": "our DFT code", "energy_above_hull_meV_per_atom": 63, "magnetic_order": "none"}, "notes_on_the_results": {"notes": ["VASP then ran DD-RSH-CAM on three of the defect's structures and on the perfect cell, with the atoms held. Those are the states that were stable in r²SCAN or might become so, with any other spin that lay lowest in PBEsol but that neither of the two could hold, and the hybrid hasn't tested any other charge. The valence-band top is the perfect cell's highest level, moved by r²SCAN's step from its k-point to the true top, and the gap of 2.5 eV is DD-RSH-CAM's by our DFT code. These values leave out spin–orbit coupling, which narrows the ground state's gap by 0.07 eV. DD-RSH-CAM's share of exact exchange falls from 100% at short range to 15% at long range, which is the inverse of the crystal's electronic permittivity, and is half way between at 0.4 Å. In our tests DD-RSH-CAM gives Cu₂O its measured gap, but makes those of CuCl, CuBr and CuI 0.5 to 0.8 eV too wide.", "The study in r²SCAN has these doubts. At a charge of 0 the search missed a lower structure, that of the next charge, so its energy and levels aren't settled. That charge may be the lowest in mid-gap, so the energy there isn't settled. The hybrid ran only on its structures, so a level beside a charge of 0 isn't settled here either.", "As the Fermi level rises through the gap, the defect's charge seems to go from +1 to −1. (+1/−1) isn't settled, and came out 1.84 eV above the valence-band top and 0.64 eV below the conduction-band bottom. It takes more than one electron at once (negative U), and there the charge 0 lies 0.11 eV higher.", "Counting from the valence-band top, the study from r²SCAN+rVV10's energies, in HSE06's gap of 1.8 eV, has (+1/−1) at 1.37 eV. That puts (+1/−1) 0.46 eV below HSE06's conduction-band bottom. Not all of that study's levels are settled.", "At a charge of +1, it has 2 O at 1.94 Å. At a charge of −1, it has 3 Cu at 2.49 to 2.62 Å, 3 Bi at 2.63 to 2.83 Å and 2 O at 2.85 to 3.02 Å.", "At a charge of 0, DD-RSH-CAM leaves a force of 1.0 eV/Å, net of any in the perfect cell, on an atom of a localised state that misses being stable by 0.11 eV, so that state might gain up to some tenths of an eV by relaxing.", "The remaining notes are on the crystal's structure and ground state.", "Learned potentials relaxed some other structures of this formula and put them higher, and DFT didn't calculate them, so one may still be lower."], "on_the_method": {"known_error": "This sort of defect wasn't checked systematically, but donors' levels deeper than 0.1 eV were 0.4 eV from measured ones on average, and anion vacancies' 0.2 eV."}}, "run_times": {"this_property": ["Our DFT code, r²SCAN DFPT permittivity and Born charges with their ground state (8 atoms, 180 k-points, further k-points of its own for the field's response): 20 s on 16 vCPUs (AMD EPYC).", "Our DFT code, RPA@r²SCAN dielectric matrix at one q-point with its ground state (8 atoms, 9 k-points, 1,127 empty bands, 150 eV screening cutoff): 19 s on 16 vCPUs (AMD EPYC).", "Our DFT code, DD-RSH-CAM single point (8 atoms, 128 k-points): 43 s on 16 vCPUs (AMD EPYC).", "Our DFT code, DD-RSH-CAM's screened stand-in single point with band energies (8 atoms, 128 k-points, bands at 2 k-points): 81 s on 16 vCPUs (AMD EPYC).", "Our DFT code, r²SCAN single point, 2 runs (8 atoms): 7 s (80 k-points) and 12 s (288 k-points) on 4 vCPUs (AMD EPYC).", "Our DFT code, r²SCAN single point with band energies, 3 runs (8 atoms, 80 k-points): from 9 s (bands at 42 k-points) to 17 s (bands at 153 k-points) on 4 vCPUs (AMD EPYC), summing to 35 s.", "Our DFT code, HSE06 single point with band energies (8 atoms, 128 k-points, bands at 2 k-points): 60 s on 16 vCPUs (AMD EPYC).", "Our DFT code, r²SCAN single point with band energies (8 atoms, 150 k-points, bands at 4 k-points): 9 s on 4 vCPUs (AMD EPYC).", "Our DFT code, r²SCAN DFPT Γ-point phonons, permittivity and Born charges with their ground state (8 atoms, 180 k-points, further k-points of its own for the field's response): 44 s on 16 vCPUs (AMD EPYC).", "pydefect, finite-size charge corrections, 12 runs: 2 to 3 s each on 4 vCPUs, summing to 27 s.", "Its runs, timed or not, include those on the perfect crystal, and the semilocal search for the defect's structures."]}}